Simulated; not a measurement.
{"formula": "SnTaS2", "space_group": "P6_3/mmc", "property": "electric field gradients and quadrupole couplings", "method": {"name": "r²SCAN", "program": "dft", "known_error": "In our tests on 74 crystals, 83 quadrupole couplings of various elements lay typically 10% from the measured ones, and within 25% four times in five, though small ones can be far off."}, "notes": ["The gradients are for atoms at rest. Vzz is the tensor's principal value of largest size. A coupling is the size of eQVzz/h, for the isotope's tabulated quadrupole moment Q (Stone, IAEA, INDC(NDS)-0833, 2021).", "Spin–orbit coupling is left out, which can move the gradients at and beside Sn and Ta. In our tests it moved some heavy elements' by next to nothing, and Bi's in Bi₂Se₃ by over half."], "caution": "Some of these results are doubtful; see the notes after them.", "structure": {"cell": {"a": 3.328, "c": 17.54}, "sites": [["Sn", "2a", 0, 0, 0], ["Ta", "2c", "1/3", "2/3", 0.25], ["S", "4e", 0, 0, 0.1616]], "relaxed_in": "r²SCAN", "starting_structure": "a measured one from the Crystallography Open Database"}, "values": {"sites": {"Sn": {"Vzz_1e21_V_per_m2": 16.4, "asymmetry": 0.0}, "Ta": {"Vzz_1e21_V_per_m2": -9.93, "asymmetry": 0.0, "isotope": "181Ta", "quadrupole_coupling_size_MHz": 761, "highest_NQR_line_MHz": 163}, "S": {"Vzz_1e21_V_per_m2": 1.98, "asymmetry": 0.0, "Vzz_axis": "along c", "isotope": "33S", "quadrupole_coupling_size_MHz": 3.32, "highest_NQR_line_MHz": 1.66}}}, "ground_state": {"method": "r²SCAN", "program": "dft", "energy_above_hull_meV_per_atom": 2, "magnetic_order": "none"}, "notes_on_the_results": {"notes": ["By Löwdin's projections, S's p orbital along the axis of Vzz holds 1.48 electrons, and the two across it 1.51 each on average. These counts move charge from anions to cations, so they compare only between sites with like neighbours, and to about 0.03 electron. So small an imbalance says little about the gradient.", "At Sn and Ta, a coarser mesh of k-points may change the gradient by up to a quarter, or by 0.04 × 10²¹ V/m² where it is small.", "The remaining notes are on the crystal's structure and ground state.", "Spin–orbit coupling takes the ground state's density of states at the Fermi level from 0.25 to 0.31 per eV per atom."]}, "run_times": {"this_property": ["r²SCAN single point with electric field gradients (8 atoms, 3,125 k-points): 28 s on 16 vCPUs (Intel Xeon).", "r²SCAN single point with electric field gradients (8 atoms, 1,444 k-points): 8 s on 4 vCPUs (AMD EPYC).", "r²SCAN single point (8 atoms, 675 k-points): 7 s on 4 vCPUs (AMD EPYC).", "Together these used 8.5 vCPU-minutes."]}}